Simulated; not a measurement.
{"formula": "V4GaC2S", "space_group": "P-6m2", "property": "electric field gradients and quadrupole couplings", "method": {"name": "r²SCAN", "program": "dft", "known_error": "In our tests on 74 crystals, 83 quadrupole couplings of various elements lay typically 10% from the measured ones, and within 25% four times in five, though small ones can be far off."}, "notes": ["The gradients are for atoms at rest. Vzz is the tensor's principal value of largest size. A coupling is the size of eQVzz/h, for the isotope's tabulated quadrupole moment Q (Stone, IAEA, INDC(NDS)-0833, 2021). A site's number counts its element's sites in the structure's order."], "caution": "Some of these results are doubtful; see the notes after them.", "structure": {"cell": {"a": 3.018, "c": 11.665}, "sites": [["V", "2g", 0, 0, 0.359], ["V", "2h", "1/3", "2/3", 0.1778], ["Ga", "1a", 0, 0, 0], ["C", "2i", "2/3", "1/3", 0.2643], ["S", "1d", "1/3", "2/3", 0.5]], "relaxed_in": "r²SCAN", "starting_structure": "a calculated one from the Open Quantum Materials Database"}, "values": {"sites": {"V1": {"Vzz_1e21_V_per_m2": 0.87, "asymmetry": 0.0, "isotope": "51V", "quadrupole_coupling_size_MHz": 1.09, "highest_NQR_line_MHz": 0.234}, "V2": {"Vzz_1e21_V_per_m2": 1.03, "asymmetry": 0.0, "isotope": "51V", "quadrupole_coupling_size_MHz": 1.29, "highest_NQR_line_MHz": 0.277}, "Ga": {"Vzz_1e21_V_per_m2": -13.1, "asymmetry": 0.0, "Vzz_axis": "along c", "isotope": "69Ga", "quadrupole_coupling_size_MHz": 54.2, "highest_NQR_line_MHz": 27.1}, "C": {"Vzz_1e21_V_per_m2": 0.35, "asymmetry": 0.0}, "S": {"Vzz_1e21_V_per_m2": 2.16, "asymmetry": 0.0, "isotope": "33S", "quadrupole_coupling_size_MHz": 3.63, "highest_NQR_line_MHz": 1.81}}}, "ground_state": {"method": "r²SCAN", "program": "dft", "energy_above_hull_meV_per_atom": 73, "magnetic_order": "none"}, "notes_on_the_results": {"notes": ["By Löwdin's projections, Ga's p orbital along the axis of Vzz holds 1.01 electrons, and the two across it 0.67 each on average. These counts move charge from anions to cations, so they compare only between sites with like neighbours, and to about 0.03 electron. In our tests such counts followed large changes of a gradient, but not always those of about 10%.", "At V1, V2, C and S, a coarser mesh of k-points may change the gradient by up to a quarter, or by 0.04 × 10²¹ V/m² where it is small."]}, "run_times": {"this_property": ["r²SCAN single point with electric field gradients (8 atoms, 5,103 k-points): 18 s on 16 vCPUs (AMD EPYC).", "r²SCAN single point with electric field gradients (8 atoms, 2,646 k-points): 24 s on 4 vCPUs (AMD EPYC).", "r²SCAN single point (8 atoms, 1,280 k-points): 14 s on 4 vCPUs (AMD EPYC).", "Together these used 7.3 vCPU-minutes."]}}